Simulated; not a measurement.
{"formula": "Sr2Au3Ge5", "space_group": "Ibam", "property": "electric field gradients and quadrupole couplings", "method": {"name": "r²SCAN", "program": "dft", "known_error": "These runs use's own PAW data, which differ from the ground state's."}, "notes": ["The gradients are for atoms at rest. Vzz is the tensor's principal value of largest size. A coupling is the size of eQVzz/h, for the isotope's tabulated quadrupole moment Q (Stone, IAEA, INDC(NDS)-0833, 2021). A site's number counts its element's sites in the structure's order.", "Spin–orbit coupling is left out, which can move the gradients at and beside Au. In our tests it moved some heavy elements' by next to nothing, and Bi's in Bi₂Se₃ by over half."], "caution": "Some of these results are doubtful; see the notes after them.", "values": {"sites": {"Sr": {"Vzz_1e21_V_per_m2": 2.03, "asymmetry": 0.43, "isotope": "87Sr", "quadrupole_coupling_size_MHz": 15.0, "highest_NQR_line_MHz": 2.46}, "Au1": {"Vzz_1e21_V_per_m2": -8.6, "asymmetry": 0.23, "Vzz_axis": "along a", "isotope": "197Au", "quadrupole_coupling_size_MHz": 114, "highest_NQR_line_MHz": 57.3}, "Au2": {"Vzz_1e21_V_per_m2": -6.13, "asymmetry": 0.27, "Vzz_axis": "towards a neighbouring Ge", "isotope": "197Au", "quadrupole_coupling_size_MHz": 81.1, "highest_NQR_line_MHz": 41.0}, "Ge1": {"Vzz_1e21_V_per_m2": -9.95, "asymmetry": 0.0, "isotope": "73Ge", "quadrupole_coupling_size_MHz": 47.1, "highest_NQR_line_MHz": 7.86}, "Ge2": {"Vzz_1e21_V_per_m2": -8.39, "asymmetry": 0.2, "isotope": "73Ge", "quadrupole_coupling_size_MHz": 39.7, "highest_NQR_line_MHz": 6.6}, "Ge3": {"Vzz_1e21_V_per_m2": -3.39, "asymmetry": 0.81, "isotope": "73Ge", "quadrupole_coupling_size_MHz": 16.1, "highest_NQR_line_MHz": 2.53}}}, "structure": {"cell": {"a": 10.604, "b": 12.72, "c": 6.413}, "sites": [["Sr", "8j", 0.2451, 0.3782, 0], ["Au", "4a", 0, 0, 0.25], ["Au", "8j", 0.127, 0.6318, 0], ["Ge", "4b", 0.5, 0, 0.25], ["Ge", "8g", 0, 0.2429, 0.25], ["Ge", "8j", 0.1339, 0.1227, 0]], "relaxed_in": "r²SCAN", "starting_structure": "a calculated one from the Alexandria database"}, "ground_state": {"method": "r²SCAN", "program": "dft", "energy_above_hull_meV_per_atom": 29, "magnetic_order": "none"}, "notes_on_the_results": {"notes": ["At Au2, a coarser mesh of k-points changes the gradient by 5%.", "By Löwdin's projections in the DFT code, Au1's d orbitals hold 9.61 electrons, and dxy + dx²−y² − (dxz + dyz)/2 − dz² is +0.02, with z along the axis of Vzz; Au2's d orbitals hold 9.55 electrons, and dxy + dx²−y² − (dxz + dyz)/2 − dz² is 0.00, with z along the axis of Vzz. These counts move charge from anions to cations, so they compare only between sites with like neighbours, and to about 0.03 electron. A positive imbalance makes Vzz more positive, but uneven p orbitals, which aren't counted, often outweigh it.", "The gradient at Au1 and Au2 is less sure than the known error says. Those of linear gold(I) were 11 to 38% too small, and those of square-planar gold(III) up to 1.9 mm/s off, most of all where the measured one is near zero.", "At Sr, Ge1, Ge2 and Ge3, a coarser mesh of k-points may change the gradient by up to a quarter, or by 0.04 × 10²¹ V/m² where it is small.", "Where the asymmetry is near 1, Vzz's sign and axis say little."]}, "run_times": {"this_property": ["r²SCAN single point with electric field gradients (20 atoms, 540 k-points): 62 s on 16 vCPUs (Intel Xeon).", "r²SCAN single point with electric field gradients on a coarser k-mesh as a check (20 atoms, 256 k-points): 2.9 min on 4 vCPUs (Intel Xeon).", "r²SCAN single point (20 atoms, 256 k-points): 57 s on 16 vCPUs (Intel Xeon).", "Together these used 43 vCPU-minutes."]}}